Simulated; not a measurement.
{"formula": "TlSbS2", "space_group": "P-1", "property": "an insulator's onset of absorption, refractive index and limiting solar efficiency", "method": {"name": "an absorption spectrum, starting from the crystal as relaxed in r²SCAN+rVV10", "program": "dft", "settings": {"gap": "G0W0", "wavelength": 589, "thickness": 500}, "run_in": "r²SCAN+rVV10", "by_quantity": ["optical gap: r²SCAN+rVV10 with independent particles and G₀W₀'s gap, where absorption reaches 1 per μm", "band gap: G₀W₀ from r²SCAN", "birefringence: r²SCAN+rVV10 with independent particles and G₀W₀'s gap, at 589 nm; in size", "birefringence: r²SCAN+rVV10 with independent particles and G₀W₀'s gap, at long wavelengths; in size", "electronic permittivity: r²SCAN+rVV10 with independent particles and G₀W₀'s gap; a mean over directions", "refractive index: r²SCAN+rVV10 with independent particles and G₀W₀'s gap, at 589 nm; a mean over directions", "refractive index: r²SCAN+rVV10 with independent particles and G₀W₀'s gap, at long wavelengths; a mean over directions"], "in_general": "Direct transitions are summed as independent particles, usually on r²SCAN's bands, and all are moved by one shift, to the chosen method's least direct gap. Excitons, local fields, phonons and spin–orbit coupling are left out. Abbe numbers are typically a quarter too high, and absorption near the edge is often only half the measured. The DFT code gives the shifted dielectric function and the gap's transitions, from few k-points, since it interpolates by k·p theory. Our own scripts work out the absorption, indices, Kane energy and a film's limiting efficiency under NREL's ASTM G173 spectrum.", "caveats": ["A shift to G₀W₀'s gap, with no excitons to draw the absorption back down, tends to make the index and its dispersion too low, most where the gap is wide."]}, "notes": ["A shift to G₀W₀'s gap, with no excitons to draw the absorption back down, tends to make the index and its dispersion too low, most where the gap is wide. Our tests of the index and the Abbe number were with HSE06's gap."], "values": {"photon_energy_at_which_absorption_reaches_1_per_μm_in_eV": 2.35, "height_of_the_onset_of_absorption_above_the_band_gap_in_eV": 0.19, "Kane_energy_of_the_transition_across_the_least_direct_gap_in_eV": 0.14, "spread_of_the_onset_of_absorption_between_polarisations_in_eV": 0.18, "absorption_coefficient_at_589_nm_in_per_μm": 0, "limiting_solar_efficiency_of_a_film_500_nm_thick_in_%": 14.7, "refractive_index_at_589_nm": 3.4, "refractive_index_at_589_nm_if_that_lies_below_the_direct_gap": 3.4, "long-wave_refractive_index_by_independent_particles": 2.97, "electronic_permittivity_by_independent_particles": 8.84, "birefringence_at_589_nm": 0.67, "birefringence_at_589_nm_if_that_lies_below_the_direct_gap": 0.67, "long-wave_birefringence_by_independent_particles": 0.457, "Abbe_number": null, "band_gap_by_G₀W₀_to_which_the_spectrum_is_moved_in_eV": 2.15}, "structure": {"cell": {"a": 6.148, "b": 6.319, "c": 11.78, "alpha": 101.37, "beta": 97.6, "gamma": 104.03}, "sites": [["Tl", "2i", 0.0606, 0.3087, 0.1613], ["Tl", "2i", 0.3987, 0.7169, 0.5841], ["Sb", "2i", 0.095, 0.2168, 0.6556], ["Sb", "2i", 0.468, 0.7854, 0.0939], ["S", "2i", 0.0877, 0.1824, 0.4058], ["S", "2i", 0.1271, 0.2134, 0.8803], ["S", "2i", 0.4863, 0.8125, 0.8613], ["S", "2i", 0.499, 0.7795, 0.3251]], "relaxed_in": "r²SCAN+rVV10", "starting_structure": "a measured one from the Crystallography Open Database"}, "notes_on_the_results": {"notes": ["Optical spectrum by independent particles, in the DFT code with r²SCAN+rVV10, without excitons, local fields, phonons or spin–orbit coupling. Every transition is moved up by 0.66 eV, which makes the least direct gap the same as in G₀W₀ from r²SCAN, 2.17 eV. That is also its band gap, to within 0.02 eV.", "The transition across r²SCAN+rVV10's least direct gap, at a point near k = (−0.44, 0.13, 0.18), is weak: its Kane energy 2|p|²/m is 0.14 eV, as a mean over polarisations. The first one at that point whose mean Kane energy is 1 eV or more lies 0.63 eV higher.", "Averaged over polarisations, absorption reaches 1 per μm (10⁴ cm⁻¹) at 2.35 eV, which is 0.19 eV above the band gap of 2.15 eV, and 10 per μm at 2.73 eV. At 589 nm (2.10 eV) there is none.", "Some polarisation reaches 1 per μm at 2.31 eV, and at 2.49 eV all of them do, a spread of 0.18 eV. The first polarisation lies at 32° from a and the last at 38° from c, 88° apart.", "Up to 9 eV, the mean ε₂ has a peak of 14 at 4.0 eV.", "With the ions held, the mean permittivity is 8.84 in the static limit, for a long-wave index of 2.97 and a birefringence of 0.457. At 589 nm the mean refractive index is 3.40 (3.12 at 13° from b, 3.25 perpendicular to the bc plane and 3.79 along c), with a birefringence of 0.670. The mean index rises by 0.5945 from 656 to 486 nm, for an Abbe number of 4.0, which doesn't count, since the crystal absorbs at or near those wavelengths.", "Sunlight (AM1.5G) offers 11.4 mA/cm² above the band gap of 2.15 eV, of which a film 500 nm thick on a mirror, with no reflection at its front, absorbs 8.6. With only the radiative loss of a perfect absorber with that gap, the film's efficiency would be 14.7%.", "Local fields, which are strong in a molecule or a molecular ion, would lower the index most along its bonds, and can halve the birefringence. With Tl, spin–orbit coupling could lower the edge by anything from almost nothing to about 1.2 eV, depending on which states form it, and any change that the coupling has been found to make in this crystal's gap is a guide to how much. If p, d or f levels of Tl and Sb form a band edge, spin–orbit coupling mixes them, which can brighten a weak or forbidden transition, though not one that parity forbids, and can shrink the spread between polarisations."]}, "run_times": {"this_calculation": ["G₀W₀@r²SCAN quasiparticle energies with their ground state, 3 runs (16 atoms): from 60 s (2 k-points, 1,051 bands, 100 eV screening cutoff) to 86 s (2 k-points, 1,152 bands, 105 eV screening cutoff) on 4 vCPUs (Intel Xeon), summing to 3.7 min.", "G₀W₀@r²SCAN quasiparticle energies with their ground state, 2 runs (16 atoms): 28 s (18 k-points, 1,051 bands, 100 eV screening cutoff) and 90 s (2 k-points, 4,177 bands, 260 eV screening cutoff) on 60 vCPUs (AMD EPYC).", "G₀W₀@r²SCAN quasiparticle energies with their ground state (16 atoms, 2 k-points, 2,165 bands, 165 eV screening cutoff): 22 s on 16 vCPUs (AMD EPYC).", "r²SCAN+rVV10 single point with band energies (16 atoms, 24 k-points, bands at 9 k-points): 7 s on 16 vCPUs (Intel Xeon).", "r²SCAN+rVV10 single point with independent-particle optics, 2 runs (16 atoms, 40 k-points): 13 s (1 k-point for the optics, 29 empty bands) and 8.8 min (77 empty bands) on 16 vCPUs (AMD EPYC).", "Together these used 4.7 vCPU-hours."]}}